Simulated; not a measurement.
{"formula": "Fe2C2N3H3F5", "space_group": "C2/c", "property": "magnetic moments under pressure", "method": {"name": "r²SCAN, from cells of slightly less and more volume with the shape and atoms relaxed, at 0 K", "program": "dft", "known_error": "In our tests of r²SCAN on three strongly magnetic metals, the net moment's fall with pressure was within 12% of the measured one in two of them, but three times too small in YFe₂, and in 29 crystals whose d ln m/d ln V was 1 or more, another meta-GGA found no magnetic order in half, and typically differed by a factor of two in the rest."}, "notes": ["The remaining notes are on the crystal's structure and ground state.", "Without a U, r²SCAN can turn an insulating oxide or halide with moments into a metal.", "r²SCAN can give a metal moments that are too large, or that the real one lacks, and can choose the wrong order."], "values": {"log_moment_slope_with_log_volume": 0.04, "hydrostatic_bulk_modulus_GPa": 59.8}, "structure": {"cell": {"a": 11.699, "b": 9.462, "c": 7.479, "beta": 129.09}, "sites": [["Fe", "4a", 0, 0, 0], ["Fe", "4c", 0.25, 0.25, 0], ["C", "8f", 0.1177, 0.4552, 0.3818], ["N", "4e", 0, 0.3695, 0.25], ["N", "8f", 0.0755, 0.4122, 0.8345], ["H", "4e", 0, 0.2613, 0.25], ["H", "8f", 0.2294, 0.4193, 0.5071], ["F", "4e", 0, 0.076, 0.25], ["F", "8f", 0.1503, 0.139, 0.7091], ["F", "8f", 0.1522, 0.1386, 0.0878]], "relaxed_in": "r²SCAN", "starting_structure": "a measured one from the Crystallography Open Database"}, "ground_state": {"method": "r²SCAN", "program": "dft", "energy_above_hull_meV_per_atom": 98, "magnetic_order": "antiferromagnetic"}, "notes_on_the_results": {"notes": ["With 2% less and more volume (steps of 0.02 in ln V), and the shape and atoms relaxed, in the same magnetic order, the pressure changes by +1.25 and −1.14 GPa, which is a bulk modulus of 59.8 GPa. Each 1% of volume changes a by 0.42%, b by 0.25% and c by 0.42%, and the angles too.", "The integral of the spin density's size, which is 0.58 μB per atom, changes by −0.09% when squeezed and by +0.09% when stretched, so d ln m/d ln V is 0.04.", "The remaining notes are on the crystal's structure and ground state.", "The crystal's relaxation began in space group Imma with 30 atoms in the primitive cell, and didn't keep that symmetry.", "The ground state's Fermi level lies about 0.3 eV above a gap of about 1.5 eV, with 2 electrons between them for every 30 atoms."]}, "run_times": {"this_property": ["r²SCAN relaxation in a fixed cell, 7 runs (30 atoms, 294 k-points, spin-polarised): from 5.0 min (5 steps) to 10 min (8 steps) on 16 vCPUs (Intel Xeon), summing to 51 min."]}}